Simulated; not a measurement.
{"formula": "C3H5NO2SZn", "space_group": "P2_12_12_1", "property": "infrared spectrum", "method": {"name": "r²SCAN+rVV10, from the harmonic vibrations at Γ and the Born charges, with the response to a field in r²SCAN", "program": "dft", "known_error": "In our tests of r²SCAN on 200 measured infrared and Raman lines of 41 crystals, half of the frequencies were within 1.6% and nine in ten within 7%, soft ones worst, but no intensity was compared with a measurement."}, "notes": ["By symmetry, the optical modes are 39A, seen in Raman spectra alone; and 38B1 + 38B2 + 38B3, seen in both Raman and infrared spectra.", "Only a few kinds of bond are examined in naming a mode's motion, so it may also stretch others.", "The lines are at their harmonic, transverse frequencies. Stability away from Γ wasn't calculated. Intensities are areas, averaged over directions and for a mole of the formula as it's written. A relative one has the largest as 100, and is null where symmetry forbids the line. Brackets give the direction of the field that is absorbed. Only the main shares of the kinetic energy are given.", "Harmonic stretches of bonds to H lie several per cent above the real ones.", "The remaining notes are on the crystal's structure and ground state.", "The gap in r²SCAN+rVV10 is typically 20 to 30% too narrow, by our tests."], "values": {"infrared_active_lines": 114, "strongest_line_cm-1": 1555, "its_intensity_km_per_mol": 440, "total_intensity_km_per_mol": 2864, "highest_polar_longitudinal_frequency_cm-1": 3539, "lines": [{"frequency_cm-1": 45, "symmetry": "A", "relative_intensity": null, "raman_active": true, "kinetic_energy": "Zn 70%"}, {"frequency_cm-1": 51, "symmetry": "B2 (∥ b)", "relative_intensity": 0, "raman_active": true, "kinetic_energy": "Zn 40%, O 29%"}, {"frequency_cm-1": 58, "symmetry": "A", "relative_intensity": null, "raman_active": true, "kinetic_energy": "C 27%, O 27%"}, {"frequency_cm-1": 59, "symmetry": "B1 (∥ c)", "relative_intensity": 0, "raman_active": true, "kinetic_energy": "N 25%, C 24%, H 18%"}, {"frequency_cm-1": 62, "symmetry": "B3 (∥ a)", "relative_intensity": 0, "raman_active": true, "kinetic_energy": "Zn 38%, O 24%"}, {"frequency_cm-1": 73, "symmetry": "B1 (∥ c)", "relative_intensity": 2, "raman_active": true, "kinetic_energy": "Zn 48%, O 33%"}, {"frequency_cm-1": 77, "symmetry": "B3 (∥ a)", "relative_intensity": 3, "raman_active": true, "kinetic_energy": "O 56%, C 16%", "motion": "turns C₃H₅O₂N groups"}, {"frequency_cm-1": 77, "symmetry": "A", "relative_intensity": null, "raman_active": true, "kinetic_energy": "Zn 43%, O 26%"}, {"frequency_cm-1": 82, "symmetry": "B2 (∥ b)", "relative_intensity": 0, "raman_active": true, "kinetic_energy": "O 47%, Zn 17%", "motion": "turns C₃H₅O₂N groups"}, {"frequency_cm-1": 87, "symmetry": "B3 (∥ a)", "relative_intensity": 1, "raman_active": true, "kinetic_energy": "Zn 54%, O 21%"}, {"frequency_cm-1": 93, "symmetry": "B1 (∥ c)", "relative_intensity": 1, "raman_active": true, "kinetic_energy": "O 34%, Zn 32%, C 17%"}, {"frequency_cm-1": 96, "symmetry": "B2 (∥ b)", "relative_intensity": 0, "raman_active": true, "kinetic_energy": "Zn 27%, C 22%, O 20%"}, {"frequency_cm-1": 100, "symmetry": "A", "relative_intensity": null, "raman_active": true, "kinetic_energy": "O 60%, N 15%", "motion": "turns C₃H₅O₂N groups"}, {"frequency_cm-1": 107, "symmetry": "B1 (∥ c)", "relative_intensity": 0, "raman_active": true, "kinetic_energy": "Zn 51%, O 21%"}, {"frequency_cm-1": 109, "symmetry": "B2 (∥ b)", "relative_intensity": 0, "raman_active": true, "kinetic_energy": "Zn 34%, S 26%, O 23%"}, {"frequency_cm-1": 112, "symmetry": "B3 (∥ a)", "relative_intensity": 1, "raman_active": true, "kinetic_energy": "O 47%, S 15%"}, {"frequency_cm-1": 121, "symmetry": "B1 (∥ c)", "relative_intensity": 4, "raman_active": true, "kinetic_energy": "O 76%"}, {"frequency_cm-1": 122, "symmetry": "A", "relative_intensity": null, "raman_active": true, "kinetic_energy": "Zn 37%, O 30%, C 16%"}, {"frequency_cm-1": 125, "symmetry": "B3 (∥ a)", "relative_intensity": 2, "raman_active": true, "kinetic_energy": "O 45%, Zn 28%"}, {"frequency_cm-1": 136, "symmetry": "B2 (∥ b)", "relative_intensity": 1, "raman_active": true, "kinetic_energy": "O 57%, Zn 19%"}, {"frequency_cm-1": 138, "symmetry": "A", "relative_intensity": null, "raman_active": true, "kinetic_energy": "O 55%, C 17%"}, {"frequency_cm-1": 164, "symmetry": "B3 (∥ a)", "relative_intensity": 3, "raman_active": true, "kinetic_energy": "O 40%, Zn 36%, C 16%"}, {"frequency_cm-1": 166, "symmetry": "B2 (∥ b)", "relative_intensity": 0, "raman_active": true, "kinetic_energy": "O 60%, C 27%"}, {"frequency_cm-1": 168, "symmetry": "B1 (∥ c)", "relative_intensity": 5, "raman_active": true, "kinetic_energy": "O 57%"}, {"frequency_cm-1": 170, "symmetry": "A", "relative_intensity": null, "raman_active": true, "kinetic_energy": "O 51%, C 19%"}, {"frequency_cm-1": 184, "symmetry": "A", "relative_intensity": null, "raman_active": true, "kinetic_energy": "Zn 36%, C 23%, O 17%"}, {"frequency_cm-1": 199, "symmetry": "B1 (∥ c)", "relative_intensity": 3, "raman_active": true, "kinetic_energy": "S 35%, C 23%, Zn 15%"}, {"frequency_cm-1": 208, "symmetry": "B3 (∥ a)", "relative_intensity": 7, "raman_active": true, "kinetic_energy": "S 36%, Zn 35%, C 16%"}, {"frequency_cm-1": 210, "symmetry": "B2 (∥ b)", "relative_intensity": 7, "raman_active": true, "kinetic_energy": "Zn 45%, C 21%"}, {"frequency_cm-1": 224, "symmetry": "A", "relative_intensity": null, "raman_active": true, "kinetic_energy": "S 42%, Zn 24%, C 18%"}, {"frequency_cm-1": 231, "symmetry": "B2 (∥ b)", "relative_intensity": 0, "raman_active": true, "kinetic_energy": "S 32%, C 27%"}, {"frequency_cm-1": 242, "symmetry": "B1 (∥ c)", "relative_intensity": 1, "raman_active": true, "kinetic_energy": "C 31%, Zn 22%, H 17%"}, {"frequency_cm-1": 252, "symmetry": "B3 (∥ a)", "relative_intensity": 2, "raman_active": true, "kinetic_energy": "S 47%, C 19%, Zn 16%"}, {"frequency_cm-1": 253, "symmetry": "B3 (∥ a)", "relative_intensity": 4, "raman_active": true, "kinetic_energy": "S 30%, C 27%, H 16%"}, {"frequency_cm-1": 258, "symmetry": "A", "relative_intensity": null, "raman_active": true, "kinetic_energy": "S 45%, H 17%, C 15%"}, {"frequency_cm-1": 268, "symmetry": "B1 (∥ c)", "relative_intensity": 1, "raman_active": true, "kinetic_energy": "S 56%"}, {"frequency_cm-1": 270, "symmetry": "B2 (∥ b)", "relative_intensity": 0, "raman_active": true, "kinetic_energy": "S 57%, Zn 18%"}, {"frequency_cm-1": 278, "symmetry": "A", "relative_intensity": null, "raman_active": true, "kinetic_energy": "S 70%"}, {"frequency_cm-1": 291, "symmetry": "B1 (∥ c)", "relative_intensity": 4, "raman_active": true, "kinetic_energy": "S 61%, Zn 33%"}, {"frequency_cm-1": 292, "symmetry": "B3 (∥ a)", "relative_intensity": 3, "raman_active": true, "kinetic_energy": "S 64%, Zn 16%"}, {"frequency_cm-1": 297, "symmetry": "B2 (∥ b)", "relative_intensity": 9, "raman_active": true, "kinetic_energy": "S 58%, Zn 30%"}, {"frequency_cm-1": 318, "symmetry": "B3 (∥ a)", "relative_intensity": 0, "raman_active": true, "kinetic_energy": "H 38%, O 34%", "motion": "bends C₃H₅O₂N groups"}, {"frequency_cm-1": 319, "symmetry": "B2 (∥ b)", "relative_intensity": 4, "raman_active": true, "kinetic_energy": "H 37%, O 32%", "motion": "bends C₃H₅O₂N groups"}, {"frequency_cm-1": 321, "symmetry": "A", "relative_intensity": null, "raman_active": true, "kinetic_energy": "H 43%, O 24%, C 21%", "motion": "bends C₃H₅O₂N groups"}, {"frequency_cm-1": 326, "symmetry": "B1 (∥ c)", "relative_intensity": 2, "raman_active": true, "kinetic_energy": "H 43%, O 25%, C 18%", "motion": "bends C₃H₅O₂N groups"}, {"frequency_cm-1": 341, "symmetry": "B2 (∥ b)", "relative_intensity": 2, "raman_active": true, "kinetic_energy": "H 29%, C 28%, O 24%", "motion": "bends C₃H₅O₂N groups"}, {"frequency_cm-1": 345, "symmetry": "B3 (∥ a)", "relative_intensity": 4, "raman_active": true, "kinetic_energy": "C 26%, H 26%, O 25%", "motion": "bends C₃H₅O₂N groups"}, {"frequency_cm-1": 365, "symmetry": "A", "relative_intensity": null, "raman_active": true, "kinetic_energy": "O 26%, C 20%, H 18%", "motion": "bends C₃H₅O₂N groups"}, {"frequency_cm-1": 365, "symmetry": "B1 (∥ c)", "relative_intensity": 2, "raman_active": true, "kinetic_energy": "O 31%, C 21%, H 18%", "motion": "bends C₃H₅O₂N groups"}, {"frequency_cm-1": 407, "symmetry": "A", "relative_intensity": null, "raman_active": true, "kinetic_energy": "N 49%, S 20%"}, {"frequency_cm-1": 410, "symmetry": "B1 (∥ c)", "relative_intensity": 0, "raman_active": true, "kinetic_energy": "N 51%, S 19%"}, {"frequency_cm-1": 412, "symmetry": "B3 (∥ a)", "relative_intensity": 2, "raman_active": true, "kinetic_energy": "N 42%, S 17%, C 17%"}, {"frequency_cm-1": 422, "symmetry": "B2 (∥ b)", "relative_intensity": 0, "raman_active": true, "kinetic_energy": "N 46%, S 18%"}, {"frequency_cm-1": 494, "symmetry": "B1 (∥ c)", "relative_intensity": 0, "raman_active": true, "kinetic_energy": "O 33%, C 31%, H 22%", "motion": "bends C₃H₅O₂N groups"}, {"frequency_cm-1": 505, "symmetry": "A", "relative_intensity": null, "raman_active": true, "kinetic_energy": "O 36%, C 30%, H 20%", "motion": "bends C₃H₅O₂N groups"}, {"frequency_cm-1": 507, "symmetry": "B2 (∥ b)", "relative_intensity": 6, "raman_active": true, "kinetic_energy": "O 36%, C 23%, H 22%", "motion": "bends C₃H₅O₂N groups"}, {"frequency_cm-1": 507, "symmetry": "B3 (∥ a)", "relative_intensity": 0, "raman_active": true, "kinetic_energy": "O 33%, C 27%, H 22%", "motion": "bends C₃H₅O₂N groups"}, {"frequency_cm-1": 577, "symmetry": "B3 (∥ a)", "relative_intensity": 6, "raman_active": true, "kinetic_energy": "C 29%, H 28%, N 23%", "motion": "bends C₃H₅O₂N groups"}, {"frequency_cm-1": 580, "symmetry": "B1 (∥ c)", "relative_intensity": 0, "raman_active": true, "kinetic_energy": "C 28%, H 27%, N 20%", "motion": "bends C₃H₅O₂N groups"}, {"frequency_cm-1": 581, "symmetry": "A", "relative_intensity": null, "raman_active": true, "kinetic_energy": "H 31%, C 28%, N 22%", "motion": "bends C₃H₅O₂N groups"}, {"frequency_cm-1": 583, "symmetry": "B2 (∥ b)", "relative_intensity": 2, "raman_active": true, "kinetic_energy": "C 33%, H 26%, N 18%", "motion": "bends C₃H₅O₂N groups"}, {"frequency_cm-1": 599, "symmetry": "A", "relative_intensity": null, "raman_active": true, "kinetic_energy": "O 43%, N 28%, C 18%", "motion": "bends C₃H₅O₂N groups"}, {"frequency_cm-1": 603, "symmetry": "B2 (∥ b)", "relative_intensity": 6, "raman_active": true, "kinetic_energy": "O 45%, N 25%, C 18%", "motion": "bends C₃H₅O₂N groups"}, {"frequency_cm-1": 604, "symmetry": "B1 (∥ c)", "relative_intensity": 3, "raman_active": true, "kinetic_energy": "O 41%, N 26%, C 20%", "motion": "bends C₃H₅O₂N groups"}, {"frequency_cm-1": 606, "symmetry": "B3 (∥ a)", "relative_intensity": 0, "raman_active": true, "kinetic_energy": "O 43%, N 27%, C 19%", "motion": "bends C₃H₅O₂N groups"}, {"frequency_cm-1": 637, "symmetry": "A", "relative_intensity": null, "raman_active": true, "kinetic_energy": "C 37%, H 28%, O 22%", "motion": "bends C₃H₅O₂N groups"}, {"frequency_cm-1": 641, "symmetry": "B2 (∥ b)", "relative_intensity": 9, "raman_active": true, "kinetic_energy": "C 36%, H 30%, O 19%", "motion": "bends C₃H₅O₂N groups"}, {"frequency_cm-1": 641, "symmetry": "B3 (∥ a)", "relative_intensity": 4, "raman_active": true, "kinetic_energy": "C 38%, H 28%, O 19%", "motion": "bends C₃H₅O₂N groups"}, {"frequency_cm-1": 643, "symmetry": "B1 (∥ c)", "relative_intensity": 1, "raman_active": true, "kinetic_energy": "C 36%, H 30%, O 19%", "motion": "bends C₃H₅O₂N groups"}, {"frequency_cm-1": 688, "symmetry": "B2 (∥ b)", "relative_intensity": 0, "raman_active": true, "kinetic_energy": "C 61%, S 22%", "motion": "stretches C–S"}, {"frequency_cm-1": 688, "symmetry": "B1 (∥ c)", "relative_intensity": 1, "raman_active": true, "kinetic_energy": "C 61%, S 21%", "motion": "stretches C–S"}, {"frequency_cm-1": 694, "symmetry": "A", "relative_intensity": null, "raman_active": true, "kinetic_energy": "C 62%, S 21%", "motion": "stretches C–S"}, {"frequency_cm-1": 696, "symmetry": "B3 (∥ a)", "relative_intensity": 0, "raman_active": true, "kinetic_energy": "C 62%, S 20%", "motion": "stretches C–S"}, {"frequency_cm-1": 812, "symmetry": "B3 (∥ a)", "relative_intensity": 0, "raman_active": true, "kinetic_energy": "C 52%, O 25%", "motion": "bends C₃H₅O₂N groups"}, {"frequency_cm-1": 816, "symmetry": "B1 (∥ c)", "relative_intensity": 9, "raman_active": true, "kinetic_energy": "C 53%, O 26%", "motion": "bends C₃H₅O₂N groups"}, {"frequency_cm-1": 817, "symmetry": "A", "relative_intensity": null, "raman_active": true, "kinetic_energy": "C 55%, O 19%", "motion": "bends C₃H₅O₂N groups"}, {"frequency_cm-1": 817, "symmetry": "B2 (∥ b)", "relative_intensity": 0, "raman_active": true, "kinetic_energy": "C 55%, O 23%", "motion": "bends C₃H₅O₂N groups"}, {"frequency_cm-1": 872, "symmetry": "A", "relative_intensity": null, "raman_active": true, "kinetic_energy": "C 36%, O 32%, H 30%", "motion": "bends C₃H₅O₂N groups"}, {"frequency_cm-1": 873, "symmetry": "B3 (∥ a)", "relative_intensity": 2, "raman_active": true, "kinetic_energy": "C 37%, O 32%, H 29%", "motion": "bends C₃H₅O₂N groups"}, {"frequency_cm-1": 874, "symmetry": "B1 (∥ c)", "relative_intensity": 0, "raman_active": true, "kinetic_energy": "C 38%, O 30%, H 29%", "motion": "bends C₃H₅O₂N groups"}, {"frequency_cm-1": 874, "symmetry": "B2 (∥ b)", "relative_intensity": 10, "raman_active": true, "kinetic_energy": "C 37%, H 31%, O 29%", "motion": "bends C₃H₅O₂N groups"}, {"frequency_cm-1": 918, "symmetry": "B1 (∥ c)", "relative_intensity": 7, "raman_active": true, "kinetic_energy": "C 56%, H 34%", "motion": "bends C₃H₅O₂N groups"}, {"frequency_cm-1": 922, "symmetry": "B3 (∥ a)", "relative_intensity": 0, "raman_active": true, "kinetic_energy": "C 58%, H 33%", "motion": "bends C₃H₅O₂N groups"}, {"frequency_cm-1": 922, "symmetry": "B2 (∥ b)", "relative_intensity": 0, "raman_active": true, "kinetic_energy": "C 58%, H 29%", "motion": "bends C₃H₅O₂N groups"}, {"frequency_cm-1": 925, "symmetry": "A", "relative_intensity": null, "raman_active": true, "kinetic_energy": "C 59%, H 30%", "motion": "bends C₃H₅O₂N groups"}, {"frequency_cm-1": 979, "symmetry": "A", "relative_intensity": null, "raman_active": true, "kinetic_energy": "C 45%, H 39%"}, {"frequency_cm-1": 981, "symmetry": "B3 (∥ a)", "relative_intensity": 0, "raman_active": true, "kinetic_energy": "C 46%, H 39%"}, {"frequency_cm-1": 990, "symmetry": "B1 (∥ c)", "relative_intensity": 0, "raman_active": true, "kinetic_energy": "C 49%, H 39%"}, {"frequency_cm-1": 990, "symmetry": "B2 (∥ b)", "relative_intensity": 0, "raman_active": true, "kinetic_energy": "C 47%, H 39%"}, {"frequency_cm-1": 1084, "symmetry": "B1 (∥ c)", "relative_intensity": 7, "raman_active": true, "kinetic_energy": "H 42%, C 39%, N 18%"}, {"frequency_cm-1": 1085, "symmetry": "B2 (∥ b)", "relative_intensity": 2, "raman_active": true, "kinetic_energy": "C 41%, H 39%, N 19%"}, {"frequency_cm-1": 1085, "symmetry": "B3 (∥ a)", "relative_intensity": 1, "raman_active": true, "kinetic_energy": "H 44%, C 39%, N 16%"}, {"frequency_cm-1": 1086, "symmetry": "A", "relative_intensity": null, "raman_active": true, "kinetic_energy": "C 42%, H 39%, N 18%"}, {"frequency_cm-1": 1095, "symmetry": "A", "relative_intensity": null, "raman_active": true, "kinetic_energy": "H 90%", "motion": "bends C₃H₅O₂N groups"}, {"frequency_cm-1": 1102, "symmetry": "B1 (∥ c)", "relative_intensity": 46, "raman_active": true, "kinetic_energy": "H 87%", "motion": "bends C₃H₅O₂N groups"}, {"frequency_cm-1": 1103, "symmetry": "B2 (∥ b)", "relative_intensity": 2, "raman_active": true, "kinetic_energy": "H 90%", "motion": "bends C₃H₅O₂N groups"}, {"frequency_cm-1": 1106, "symmetry": "B3 (∥ a)", "relative_intensity": 10, "raman_active": true, "kinetic_energy": "H 88%", "motion": "bends C₃H₅O₂N groups"}, {"frequency_cm-1": 1177, "symmetry": "B3 (∥ a)", "relative_intensity": 9, "raman_active": true, "kinetic_energy": "H 78%", "motion": "bends C₃H₅O₂N groups"}, {"frequency_cm-1": 1177, "symmetry": "A", "relative_intensity": null, "raman_active": true, "kinetic_energy": "H 79%", "motion": "bends C₃H₅O₂N groups"}, {"frequency_cm-1": 1193, "symmetry": "B1 (∥ c)", "relative_intensity": 3, "raman_active": true, "kinetic_energy": "H 83%", "motion": "bends C₃H₅O₂N groups"}, {"frequency_cm-1": 1196, "symmetry": "B1 (∥ c)", "relative_intensity": 4, "raman_active": true, "kinetic_energy": "H 80%", "motion": "bends C₃H₅O₂N groups"}, {"frequency_cm-1": 1196, "symmetry": "B2 (∥ b)", "relative_intensity": 0, "raman_active": true, "kinetic_energy": "H 77%", "motion": "bends C₃H₅O₂N groups"}, {"frequency_cm-1": 1200, "symmetry": "B3 (∥ a)", "relative_intensity": 0, "raman_active": true, "kinetic_energy": "H 81%", "motion": "bends C₃H₅O₂N groups"}, {"frequency_cm-1": 1204, "symmetry": "B2 (∥ b)", "relative_intensity": 6, "raman_active": true, "kinetic_energy": "H 90%", "motion": "bends C₃H₅O₂N groups"}, {"frequency_cm-1": 1207, "symmetry": "A", "relative_intensity": null, "raman_active": true, "kinetic_energy": "H 86%", "motion": "bends C₃H₅O₂N groups"}, {"frequency_cm-1": 1269, "symmetry": "B1 (∥ c)", "relative_intensity": 2, "raman_active": true, "kinetic_energy": "H 72%, C 23%", "motion": "bends C₃H₅O₂N groups"}, {"frequency_cm-1": 1275, "symmetry": "B2 (∥ b)", "relative_intensity": 2, "raman_active": true, "kinetic_energy": "H 71%, C 25%", "motion": "bends C₃H₅O₂N groups"}, {"frequency_cm-1": 1276, "symmetry": "A", "relative_intensity": null, "raman_active": true, "kinetic_energy": "H 71%, C 24%", "motion": "bends C₃H₅O₂N groups"}, {"frequency_cm-1": 1279, "symmetry": "B3 (∥ a)", "relative_intensity": 4, "raman_active": true, "kinetic_energy": "H 71%, C 24%", "motion": "bends C₃H₅O₂N groups"}, {"frequency_cm-1": 1318, "symmetry": "B1 (∥ c)", "relative_intensity": 0, "raman_active": true, "kinetic_energy": "H 69%, C 26%", "motion": "bends C₃H₅O₂N groups"}, {"frequency_cm-1": 1319, "symmetry": "B2 (∥ b)", "relative_intensity": 8, "raman_active": true, "kinetic_energy": "H 69%, C 25%", "motion": "bends C₃H₅O₂N groups"}, {"frequency_cm-1": 1322, "symmetry": "A", "relative_intensity": null, "raman_active": true, "kinetic_energy": "H 58%, C 27%", "motion": "bends C₃H₅O₂N groups"}, {"frequency_cm-1": 1324, "symmetry": "B3 (∥ a)", "relative_intensity": 0, "raman_active": true, "kinetic_energy": "H 71%, C 24%", "motion": "bends C₃H₅O₂N groups"}, {"frequency_cm-1": 1327, "symmetry": "A", "relative_intensity": null, "raman_active": true, "kinetic_energy": "H 55%, C 36%", "motion": "bends C₃H₅O₂N groups"}, {"frequency_cm-1": 1330, "symmetry": "B1 (∥ c)", "relative_intensity": 12, "raman_active": true, "kinetic_energy": "H 45%, C 37%, O 15%", "motion": "bends C₃H₅O₂N groups"}, {"frequency_cm-1": 1332, "symmetry": "B2 (∥ b)", "relative_intensity": 20, "raman_active": true, "kinetic_energy": "H 45%, C 37%, O 15%", "motion": "bends C₃H₅O₂N groups"}, {"frequency_cm-1": 1336, "symmetry": "B3 (∥ a)", "relative_intensity": 0, "raman_active": true, "kinetic_energy": "H 46%, C 36%", "motion": "bends C₃H₅O₂N groups"}, {"frequency_cm-1": 1417, "symmetry": "B2 (∥ b)", "relative_intensity": 37, "raman_active": true, "kinetic_energy": "C 54%, H 28%, O 16%"}, {"frequency_cm-1": 1417, "symmetry": "B1 (∥ c)", "relative_intensity": 26, "raman_active": true, "kinetic_energy": "C 57%, H 25%, O 17%"}, {"frequency_cm-1": 1419, "symmetry": "A", "relative_intensity": null, "raman_active": true, "kinetic_energy": "C 58%, H 24%, O 17%"}, {"frequency_cm-1": 1420, "symmetry": "B3 (∥ a)", "relative_intensity": 0, "raman_active": true, "kinetic_energy": "C 61%, O 20%, H 18%", "motion": "stretches C–O"}, {"frequency_cm-1": 1454, "symmetry": "B3 (∥ a)", "relative_intensity": 1, "raman_active": true, "kinetic_energy": "H 89%", "motion": "bends C₃H₅O₂N groups"}, {"frequency_cm-1": 1454, "symmetry": "A", "relative_intensity": null, "raman_active": true, "kinetic_energy": "H 88%", "motion": "bends C₃H₅O₂N groups"}, {"frequency_cm-1": 1455, "symmetry": "B1 (∥ c)", "relative_intensity": 4, "raman_active": true, "kinetic_energy": "H 84%", "motion": "bends C₃H₅O₂N groups"}, {"frequency_cm-1": 1459, "symmetry": "B2 (∥ b)", "relative_intensity": 7, "raman_active": true, "kinetic_energy": "H 81%, C 15%", "motion": "bends C₃H₅O₂N groups"}, {"frequency_cm-1": 1555, "symmetry": "B3 (∥ a)", "relative_intensity": 100, "raman_active": true, "kinetic_energy": "H 67%, C 19%", "motion": "bends C₃H₅O₂N groups"}, {"frequency_cm-1": 1563, "symmetry": "B1 (∥ c)", "relative_intensity": 21, "raman_active": true, "kinetic_energy": "H 66%, C 20%", "motion": "bends C₃H₅O₂N groups"}, {"frequency_cm-1": 1574, "symmetry": "B2 (∥ b)", "relative_intensity": 20, "raman_active": true, "kinetic_energy": "H 89%", "motion": "bends C₃H₅O₂N groups"}, {"frequency_cm-1": 1574, "symmetry": "A", "relative_intensity": null, "raman_active": true, "kinetic_energy": "H 92%", "motion": "bends C₃H₅O₂N groups"}, {"frequency_cm-1": 1612, "symmetry": "A", "relative_intensity": null, "raman_active": true, "kinetic_energy": "C 68%, O 31%", "motion": "stretches C–O antisymmetrically"}, {"frequency_cm-1": 1635, "symmetry": "B2 (∥ b)", "relative_intensity": 0, "raman_active": true, "kinetic_energy": "C 66%, O 30%", "motion": "stretches C–O antisymmetrically"}, {"frequency_cm-1": 1641, "symmetry": "B1 (∥ c)", "relative_intensity": 15, "raman_active": true, "kinetic_energy": "C 49%, H 27%, O 22%", "motion": "stretches C–O antisymmetrically"}, {"frequency_cm-1": 1657, "symmetry": "B3 (∥ a)", "relative_intensity": 41, "raman_active": true, "kinetic_energy": "C 50%, H 26%, O 22%", "motion": "stretches C–O antisymmetrically"}, {"frequency_cm-1": 3006, "symmetry": "A", "relative_intensity": null, "raman_active": true, "kinetic_energy": "H 93%", "motion": "stretches C–H"}, {"frequency_cm-1": 3006, "symmetry": "B3 (∥ a)", "relative_intensity": 0, "raman_active": true, "kinetic_energy": "H 93%", "motion": "stretches C–H"}, {"frequency_cm-1": 3006, "symmetry": "B1 (∥ c)", "relative_intensity": 4, "raman_active": true, "kinetic_energy": "H 93%", "motion": "stretches C–H"}, {"frequency_cm-1": 3006, "symmetry": "B2 (∥ b)", "relative_intensity": 1, "raman_active": true, "kinetic_energy": "H 93%", "motion": "stretches C–H"}, {"frequency_cm-1": 3065, "symmetry": "A", "relative_intensity": null, "raman_active": true, "kinetic_energy": "H 95%", "motion": "stretches C–H symmetrically"}, {"frequency_cm-1": 3065, "symmetry": "B2 (∥ b)", "relative_intensity": 0, "raman_active": true, "kinetic_energy": "H 95%", "motion": "stretches C–H symmetrically"}, {"frequency_cm-1": 3066, "symmetry": "B1 (∥ c)", "relative_intensity": 0, "raman_active": true, "kinetic_energy": "H 95%", "motion": "stretches C–H symmetrically"}, {"frequency_cm-1": 3066, "symmetry": "B3 (∥ a)", "relative_intensity": 0, "raman_active": true, "kinetic_energy": "H 95%", "motion": "stretches C–H symmetrically"}, {"frequency_cm-1": 3125, "symmetry": "B2 (∥ b)", "relative_intensity": 0, "raman_active": true, "kinetic_energy": "H 90%", "motion": "stretches C–H antisymmetrically"}, {"frequency_cm-1": 3125, "symmetry": "A", "relative_intensity": null, "raman_active": true, "kinetic_energy": "H 90%", "motion": "stretches C–H antisymmetrically"}, {"frequency_cm-1": 3125, "symmetry": "B3 (∥ a)", "relative_intensity": 0, "raman_active": true, "kinetic_energy": "H 90%", "motion": "stretches C–H antisymmetrically"}, {"frequency_cm-1": 3125, "symmetry": "B1 (∥ c)", "relative_intensity": 0, "raman_active": true, "kinetic_energy": "H 90%", "motion": "stretches C–H antisymmetrically"}, {"frequency_cm-1": 3457, "symmetry": "A", "relative_intensity": null, "raman_active": true, "kinetic_energy": "H 95%", "motion": "stretches N–H symmetrically"}, {"frequency_cm-1": 3457, "symmetry": "B2 (∥ b)", "relative_intensity": 32, "raman_active": true, "kinetic_energy": "H 95%", "motion": "stretches N–H symmetrically"}, {"frequency_cm-1": 3457, "symmetry": "B1 (∥ c)", "relative_intensity": 1, "raman_active": true, "kinetic_energy": "H 95%", "motion": "stretches N–H symmetrically"}, {"frequency_cm-1": 3458, "symmetry": "B3 (∥ a)", "relative_intensity": 7, "raman_active": true, "kinetic_energy": "H 95%", "motion": "stretches N–H symmetrically"}, {"frequency_cm-1": 3536, "symmetry": "A", "relative_intensity": null, "raman_active": true, "kinetic_energy": "H 92%", "motion": "stretches N–H antisymmetrically"}, {"frequency_cm-1": 3536, "symmetry": "B2 (∥ b)", "relative_intensity": 13, "raman_active": true, "kinetic_energy": "H 92%", "motion": "stretches N–H antisymmetrically"}, {"frequency_cm-1": 3537, "symmetry": "B1 (∥ c)", "relative_intensity": 0, "raman_active": true, "kinetic_energy": "H 92%", "motion": "stretches N–H antisymmetrically"}, {"frequency_cm-1": 3537, "symmetry": "B3 (∥ a)", "relative_intensity": 20, "raman_active": true, "kinetic_energy": "H 92%", "motion": "stretches N–H antisymmetrically"}]}, "structure": {"cell": {"a": 5.931, "b": 8.739, "c": 9.35}, "sites": [["N", "4a", 0.1788, 0.2069, 0.24], ["H", "4a", 0.0204, 0.2256, 0.2774], ["H", "4a", 0.1342, 0.3672, 0.7242], ["H", "4a", 0.1936, 0.1933, 0.6341], ["H", "4a", 0.162, 0.8231, 0.9396], ["H", "4a", 0.1891, 0.0916, 0.2251], ["Zn", "4a", 0.2295, 0.3221, 0.0505], ["C", "4a", 0.0815, 0.2487, 0.7105], ["C", "4a", 0.1582, 0.7439, 0.8486], ["C", "4a", 0.2277, 0.5861, 0.9028], ["O", "4a", 0.0966, 0.5228, 0.9941], ["O", "4a", 0.094, 0.4706, 0.358], ["S", "4a", 0.1083, 0.1454, 0.88]], "relaxed_in": "r²SCAN+rVV10", "starting_structure": "a measured one from the Crystallography Open Database"}, "ground_state": {"method": "r²SCAN+rVV10", "program": "dft", "energy_above_hull_meV_per_atom": 161, "magnetic_order": "none"}, "notes_on_the_results": {"notes": ["The Born charges, as means over directions and each element's atoms, are −0.85 for N, 0.16 for H, 1.86 for Zn, 0.58 for C, −1.37 for O and −0.80 for S. A line's dipole needn't follow from the mean Born charges, since their principal values run from −0.14 to 0.47 for H, from 1.36 to 2.35 for Zn, from −0.19 to 2.40 for C, from −2.27 to −0.71 for O and from −1.10 to −0.47 for S."]}, "run_times": {"this_property": ["r²SCAN+rVV10 finite-difference Γ-point phonons with their ground state (52 atoms, 24 k-points): 8.6 min on 16 vCPUs (Intel Xeon).", "r²SCAN DFPT permittivity and Born charges with their ground state (52 atoms, 24 k-points, further k-points of its own for the field's response): 34 s on 16 vCPUs (Intel Xeon).", "Together these used 2.4 vCPU-hours."]}}